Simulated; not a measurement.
{"formula": "ZnGeP2", "space_group": "P-4m2", "property": "Raman spectrum", "method": {"name": "harmonic modes at Γ, from force constants, Born charges and Raman tensors by perturbation theory in r²SCAN, with Placzek's formula for a powder's areas at 532 nm and 300 K, off resonance", "program": "The DFT code, with our own scripts for the modes, their symmetries and their areas", "known_error": "In our tests on 40 insulators, half of 110 measured Raman lines were met within 1.4%, and nine in ten within 7%."}, "notes": ["Strongest means of largest area. Widths aren't calculated, and a narrow line may stand taller.", "Only a few kinds of bond are examined in naming a mode's motion, so it may also stretch others.", "Stability away from Γ wasn't calculated."], "caution": "Some of these results are doubtful; see the notes after them.", "values": {"lines_allowed_by_symmetry": 6, "strongest_line_cm-1": null, "strongest_line_percent_of_area": null, "strongest_line_efficiency_1e-9_per_cm_per_sr": null, "total_efficiency_1e-9_per_cm_per_sr": null, "lines": [{"frequency_cm-1": 102, "symmetry": "E", "area_percent_of_strongest": null, "kinetic_energy_and_motion": "Zn 43%, Ge 37%, P 20%"}, {"frequency_cm-1": 227, "symmetry": "B2", "area_percent_of_strongest": null, "kinetic_energy_and_motion": "Zn 66%, Ge 28%"}, {"frequency_cm-1": 341, "symmetry": "E", "area_percent_of_strongest": null, "kinetic_energy_and_motion": "P 77%, Zn 23%; stretches Zn–P"}, {"frequency_cm-1": 354, "symmetry": "E", "area_percent_of_strongest": null, "kinetic_energy_and_motion": "P 72%, Ge 27%; stretches Ge–P"}, {"frequency_cm-1": 365, "symmetry": "A1", "area_percent_of_strongest": null, "kinetic_energy_and_motion": "P 100%"}, {"frequency_cm-1": 379, "symmetry": "B2", "area_percent_of_strongest": null, "kinetic_energy_and_motion": "P 62%, Ge 36%; stretches Ge–P"}], "optical_modes_by_where_symmetry_allows_them": {"Raman": "A1", "Raman and infrared": "2B2 + 3E"}, "mean_electronic_permittivity": 11.07}, "measured": ["Measured on ZnGeP2 (chalcopyrite, I-42d): electronic permittivity 10.07."], "structure": {"cell": {"a": 3.806, "c": 5.483}, "sites": [["Zn", "1a", 0, 0, 0], ["Ge", "1c", 0.5, 0.5, 0.5], ["P", "2g", 0, 0.5, 0.247]], "relaxed_in": "r²SCAN", "starting_structure": "a calculated one from the Materials Project"}, "ground_state": {"method": "r²SCAN", "program": "dft", "energy_above_hull_meV_per_atom": 28, "magnetic_order": "none"}, "notes_on_the_results": {"notes": ["In r²SCAN the least direct gap is only 0.63 eV, under our limit of 0.7 eV, below which a response of third order depends strongly on the gap, and may not be converged. So the lines' areas are unsettled, and nothing that rests on them counts as a value.", "By the unsettled areas, the line of largest area, at 354 cm⁻¹ and of symmetry E, has an efficiency of 8977 × 10⁻⁹ per cm and steradian, and 54% of the area of all the transverse lines. Together, they have 16578 × 10⁻⁹ per cm and steradian.", "With a least direct gap of only 0.63 eV in r²SCAN, the Raman strengths are rough, and in our test a gap of 1.2 eV gave ZnO the wrong strongest line. They grow fast as a gap narrows, so any error in the gap shows in them, and a laser of 2.33 eV that is near the real gap, or above it, gives other strengths, by resonance.", "Polar modes are given at their transverse frequencies, with only the Raman area that is scattered within about 15 cm⁻¹ of those. Their longitudinal and oblique waves scatter at other frequencies, up to 399 cm⁻¹, and are left out of the lines, the total and the shares.", "The remaining notes are on the crystal's structure and ground state.", "The crystal lies 28 meV per atom above another structure of this formula, a measured one (COD 2310649) in space group I-42d.", "In r²SCAN, a gap as narrow as this crystal's is often half the real one, or less."]}, "run_times": {"this_property": ["r²SCAN DFPT Γ-point phonons, permittivity and Born charges with their ground state (4 atoms, 490 k-points, further k-points of its own for the field's response): 25 s on 16 vCPUs (AMD EPYC).", "r²SCAN DFPT Raman tensors and χ⁽²⁾ with their ground state (4 atoms, 180 k-points, 3,240-point k-mesh for the density and further k-points of its own for the field's response): 2.9 min on 16 vCPUs (AMD EPYC).", "Together these used 54 vCPU-minutes."]}}